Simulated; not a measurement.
{"formula": "Zr6CO2N3", "space_group": "C2/m", "property": "relaxed structure and formation energy", "method": {"name": "r²SCAN", "program": "dft", "known_error": "On compounds other than oxides and halides in our tests, it missed measured formation enthalpies by 0.06 eV per atom and volumes by 1.6% on average. Its competing phases and elements may have used any of our builds. Put on one zero, their energies agreed within 0.13 meV per atom in nine of ten, but about one magnetic run in fifty ended in another state."}, "notes": ["A learned potential took the relaxation's first steps, and DFT finished it. No distortion of lower symmetry was looked for, except any that an order of spins or orbitals brings, so the crystal may be unstable against one.", "The hull is built from a list of measured and predicted phases of these elements, in the same method. Most of those were relaxed by a learned potential and then loosely by DFT, which in a few left the potential's cell as it was.", "In our tests the cohesive energies of 22 transition metals missed by 0.4 eV per atom on average, and a compound carries its elements' errors in proportion.", "The states at the Fermi level are averaged over about 0.1 eV.", "A label such as Zr1 counts that element's sites, in the structure's order.", "The formation energy is relative to ω-Zr (lower in r²SCAN than its usual form), graphite, O₂ molecules and N₂ molecules.", "Our list of phases has no other structure of this formula, so none was compared."], "values": {"formation_energy_eV_per_atom": -2.059, "energy_above_hull_meV_per_atom": 72, "cohesive_energy_eV_per_atom": 7.21, "band_gap_eV": 0.0, "states_at_fermi_level_per_eV_per_atom": 0.36, "unenhanced_sommerfeld_coefficient_mJ_per_K2_per_mol_of_atoms": 0.85, "density_g_per_cm3": 7.14, "volume_Å3_per_atom": 12.28, "magnetic_order": "none", "dimensions_of_bonding": 3, "is_polar": false, "nearest_neighbours_Å": {"Zr–N": 2.23, "Zr–C": 2.28, "Zr–O": 2.36}, "neighbours": {"Zr1": "3 N (2 at 2.28 and 1 at 2.33 Å), 1 C at 2.28 Å and 2 O at 2.38 Å [ZrN₃CO₂ octahedron, angles 88 to 94°]", "Zr2": "3 N (1 at 2.23, 1 at 2.24 and 1 at 2.32 Å), 1 C at 2.28 Å and 2 O at 2.36 and 2.38 Å [ZrN₃CO₂ octahedron, angles 86 to 94°]", "C": "6 Zr at 2.28 Å", "O": "6 Zr (2 at 2.36 and 4 at 2.38 Å)", "N1": "6 Zr (4 at 2.24 and 2 at 2.33 Å)", "N2": "6 Zr (2 at 2.23, 2 at 2.28 and 2 at 2.32 Å)"}, "shortest_distances_of_other_pairs_Å": {"Zr–Zr": 3.1}, "lowest_mixture_of_other_formulas": [{"formula": "ZrN", "space_group": "P6_3/mmc", "share_of_atoms": 0.389, "formation_energy_eV_per_atom": -1.953, "structure_is_from": "our own calculations"}, {"formula": "Zr6C3N2", "space_group": "C2/m", "share_of_atoms": 0.306, "formation_energy_eV_per_atom": -1.358, "structure_is_by_analogy": true}, {"formula": "ZrO", "space_group": "P-62m", "share_of_atoms": 0.222, "formation_energy_eV_per_atom": -2.905, "structure_is_by_analogy": true}, {"formula": "ZrO2", "space_group": "P2_1/c", "share_of_atoms": 0.083, "formation_energy_eV_per_atom": -3.742, "structure_is_from": "the Materials Project"}], "energy_above_that_mixture_meV_per_atom": 72}, "structure": {"cell": {"a": 5.653, "b": 9.823, "c": 5.63, "beta": 109.5}, "sites": [["Zr", "4i", 0.2348, 0, 0.7408], ["Zr", "8j", 0.2464, 0.1591, 0.2626], ["C", "2a", 0, 0, 0], ["O", "4g", 0, 0.3307, 0], ["N", "2d", 0, 0.5, 0.5], ["N", "4h", 0, 0.1697, 0.5]], "relaxed_in": "r²SCAN", "before_relaxation": {"source": "a calculated one from the Alexandria database", "space_group": "C2/m", "cell": {"a": 5.698, "b": 9.853, "c": 5.683, "beta": 109.54}, "sites": [["Zr", "4i", 0.2362, 0, 0.7425], ["Zr", "8j", 0.2464, 0.1597, 0.2612], ["C", "2a", 0, 0, 0], ["O", "4g", 0, 0.3313, 0], ["N", "2d", 0, 0.5, 0.5], ["N", "4h", 0, 0.1679, 0.5]]}}, "notes_on_the_results": {"notes": ["Through its 1 C, 2 O and 3 N, each Zr shares edges with 12 Zr, and corners with 6 Zr (Zr–C/N/O–Zr 175 to 180°).", "The ZrN in the mixture lies 16 meV per atom below a measured form, which is in space group Fm-3m (COD 1538058).", "No lower state came from starting with parallel spins."]}, "run_times": {"relaxation_and_ground_state": ["The learned potential PET-MAD, first guess at the structure, which DFT may not use (12 atoms): 11 s on 4 vCPUs (Intel Xeon).", "r²SCAN single point, 2 runs (12 atoms): 13 s (240 k-points, light settings) and 15 s (4×4×4 k-mesh, spin-polarised) on 4 vCPUs (AMD EPYC).", "r²SCAN single point, 3 runs (12 atoms): from 10 s (600 k-points) to 12 s (240 k-points, spin-polarised, light settings) on 16 vCPUs (AMD EPYC), summing to 32 s.", "r²SCAN relaxation, 2 runs (12 atoms): 13 s (294 k-points, 6 steps) and 19 s (600 k-points, 5 steps) on 16 vCPUs (AMD EPYC).", "r²SCAN single point with band energies (12 atoms, 288 k-points, bands at 452 k-points): 18 s on 16 vCPUs (AMD EPYC).", "Together these used 24 vCPU-minutes."]}}